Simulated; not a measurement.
{"step": "C2H5* → CH3* + CH2*", "face": "ε-TaN(10-11)", "about": "Part of a network of reactions for the thermal atomic layer deposition of TaN on itself. The slab was cut from the crystal at rev-vdW-DF2's lattice (a = 5.210, c = 2.913 Å), and is 9.2 Å thick, with its lowest 58% of atoms held and N outermost. In rev-vdW-DF2 it had the lowest surface energy of 12 endings with the film's own formula, of 4 low-index faces that aren't polar, each in its smallest cell. In rev-vdW-DF2's tests of this slab with Cl, CO and an adatom, a finer k-mesh than the energies' moved an energy of adsorption by up to 0.02 eV (0.7%), a wider cell (where the site was the same) by 0.006 eV (0.3%), and more held layers by 0.03 eV (1.1%), where the percentages are of those energies' mean size. Vibrations are taken on a rigid slab, so by the reduced mass the stretch of a bond to one of its N, other than H's, can be a quarter or more too low. The film is taken to be this form of the crystal, though it may grow in another, or be amorphous.", "method": "Plane-wave PAW DFT in our DFT code. rev-vdW-DF2 made the structures and vibrations, from starts that learned potentials proposed, and r²SCAN+rVV10, optB88-vdW and RPBE are single points on those structures. optB88-vdW is close kin to rev-vdW-DF2, so their agreement shows little, and RPBE has no dispersion, so it binds large fragments too weakly. A star marks what is adsorbed. Each fragment is alone in its cell on a clean face, where a film that grows is crowded and rough. Energies are electronic, with no zero-point energy unless they say so. The slab is Ta48N48, with its lowest 56 atoms held, in a cell of 1.12 nm² by 25 Å, with a dipole correction. Its k-mesh is 2×2 shifted for structures and 3×3 shifted for energies, which are extrapolated from a Gaussian smearing of 0.2 eV. Each energy had a search for lower electronic states. rev-vdW-DF2's also tested for a magnet, and the other methods have spin only where it found one. Wavenumbers are with the slab held still, so by the reduced mass the stretch of a bond to one of its atoms is too low, by up to about half where that atom is much the lighter. Reactants and products are each at their lowest found, and apart, from runs that aren't among those timed here. Atoms count as bonded within 1.22 times the sum of their covalent radii plus 0.1 Å, and hollows of different stacking aren't told apart.", "search": "The learned potential PET-MAD began 18 scans and 40 guesses with the bonds half made, and refined the lowest, which it also tried at 24 other places. Another learned potential climbed from 32 copies of the lowest tops. DFT tried 3 of the lowest paths, and a lower one may exist. Moves between sites and conformers are taken to be faster than the step. One calculator jumped between all these structures, which is the likely cause of any warning on its trajectory's energy.", "known_errors": ["Against 15 barriers of small molecules on Ru, Rh, Ir and NiAl, derived from measurements (three are those of functionals that match molecular beams, one of them RPBE), the mean absolute error was 0.41 eV (46% of the mean size) in rev-vdW-DF2, 0.50 (55%) in r²SCAN+rVV10, 0.35 (39%) in optB88-vdW and 0.16 (18%) in RPBE. On average rev-vdW-DF2 put the 7 from the gas 0.56 eV (77%) too low, the 5 splittings on the surface 0.29 eV (31%) too low and the 3 recombinations 0.28 eV (22%) too high. In rev-vdW-DF2, 29 differences between them of over 0.2 eV (0.87 on average) were 58% off, and 86% had the right sign. So rev-vdW-DF2 missed our pass mark (0.2 eV and 25%, with differences under 50% off and 85% right in sign). RPBE met it. Trends between faces are barely tested. No measured case had a halogen, a precursor or a large ligand, or was on Mo or a silicide.", "A random 162 steps were searched again on PET-MAD alone, about three times as hard and from another seed. In rev-vdW-DF2 its top was over 0.1 eV lower (about 14% of a typical barrier) in 24, and that much higher in 11. Only 10 of the lower ones were converged saddles that lead to the products, and those were at most 0.5 eV lower.", "As a test of the program alone, VASP made r²SCAN+rVV10 single points on the same structures for 1099 steps of smaller fragments without spin. Its barriers differed from our DFT code's by a mean 0.004 eV (0.6% of their mean size), and by at most 0.03."], "outcome": "The top is a saddle that was converged on DFT's forces, with a negative curvature along its mode. DFT relaxations from its two sides gave the structures before and after it. Those could stop at 0.05 eV/Å, so either may be a shelf and no true minimum.", "top_above_the_reactants_eV": {"rev-vdW-DF2": 1.29, "r²SCAN+rVV10": 1.39, "optB88-vdW": 1.23, "RPBE": 1.28, "range": "0.16 eV, 12% of their mean size (0.16 eV without RPBE)"}, "reaction_energy_eV": {"rev-vdW-DF2": -0.38, "r²SCAN+rVV10": -0.45, "optB88-vdW": -0.47, "RPBE": -0.52, "range": "0.14 eV, 31% of their mean size (0.09 eV without RPBE)", "signs": "agree"}, "rates": {"about": "By transition-state theory, at kT/h over the highest in free energy of the top and the two sides, with no tunnelling, diffusion or count of equivalent paths. Where two fragments meet, a constant is per site, and is to be multiplied by both coverages. The adsorbate's atoms vibrate harmonically on a rigid slab, with imaginary modes and those under 50 cm⁻¹ raised to that, which understates the entropy of what is loosely bound.", "°C": [200, 300, 400], "forward": {"rev-vdW-DF2_zero_point_change_to_the_top_eV": -0.14, "rev-vdW-DF2_prefactor_over_the_top_at_300_°C_per_s": "2.0e+13", "log10_rate_constant_per_s": {"rev-vdW-DF2": [1.0, 3.2, 4.8], "r²SCAN+rVV10": [-0.1, 2.4, 4.1], "optB88-vdW": [1.6, 3.7, 5.3], "RPBE": [1.1, 3.3, 4.9], "range": [1.7, 1.3, 1.2], "range_without_RPBE": [1.7, 1.3, 1.2]}}, "backward": {"rev-vdW-DF2_zero_point_change_to_the_top_eV": 0.04, "rev-vdW-DF2_prefactor_over_the_top_at_300_°C_per_s": "4.3e+12", "log10_rate_constant_per_s": {"rev-vdW-DF2": [-5.6, -2.4, -0.2], "r²SCAN+rVV10": [-7.3, -3.8, -1.4], "optB88-vdW": [-6.0, -2.7, -0.4], "RPBE": [-7.0, -3.5, -1.1], "range": [1.7, 1.4, 1.2], "range_without_RPBE": [1.7, 1.4, 1.2]}}}, "in_rev-vdW-DF2": {"apart": {"C2H5*": "C to 2 Ta; C to 1 Ta; H to 1 Ta", "CH2*": "C to 3 Ta; H to 1 Ta", "CH3*": "C to 1 Ta"}, "along_the_path": {"before": {"eV_against_the_top_on_the_structures_mesh": -1.28, "parting_C1–C4_Å": 1.53, "bonded": "C to 2 Ta; C to 1 Ta; H to 1 Ta"}, "top": {"eV_against_the_top_on_the_structures_mesh": 0.0, "parting_C1–C4_Å": 2.2, "bonded": "C to 2 Ta; C to 1 Ta"}, "after": {"eV_against_the_top_on_the_structures_mesh": -0.73, "parting_C1–C4_Å": 2.92, "bonded": "C to 2 Ta; C to 1 Ta"}}, "at_the_top": {"bonds_to_the_slab_Å": {"C1–Ta(s)": [2.15, 2.46], "C4–Ta(s)": [2.31]}, "own_bonds_Å": {"C1–H2": 1.1, "C1–H3": 1.1, "C4–H5": 1.09, "C4–H6": 1.11, "C4–H7": 1.1}, "bader_charge_e": -0.75, "bader_charges_e": {"C1": -0.58, "H2": 0.04, "H3": 0.01, "C4": -0.31, "H5": 0.03, "H6": 0.02, "H7": 0.04}, "work_function_eV": {"clean": 4.28, "with_it": 4.09}, "d_band_centre_of_the_bonded_atoms_when_clean_eV": 0.93, "largest_move_of_a_slab_atom_Å": 0.16, "wavenumbers_cm-1": "486i 111 144 199 202 335 469 522 559 699 712 895 1110 1322 1340 1397 2830 2962 3010 3031 3067", "structure_Å": "C1 0.00 0.00 0.89; H2 0.83 0.21 1.58; H3 -0.56 -0.87 1.27; C4 -1.40 1.46 1.77; H5 -0.96 1.07 2.69; H6 -1.30 2.57 1.78; H7 -2.45 1.16 1.69; Ta(s) 0.65 -1.09 -1.22; Ta(s) -0.67 1.57 -0.42"}}, "run_times": ["a search for a fragment's poses with the learned potential PET-MAD (103 atoms): 159 s on 16 vCPUs (AMD EPYC).", "a search for a step's saddles with the learned potential PET-MAD (103 atoms): 748 s on 16 vCPUs (AMD EPYC).", "rev-vdW-DF2 search for a saddle and its ends in our DFT code, with the learned potential PET-MAD choosing the steps, 2 runs (103 atoms): 854 to 1,320 s each on 16 vCPUs (AMD EPYC).", "rev-vdW-DF2 relaxation of a slab in our DFT code (96 atoms): 72 s on 16 vCPUs (AMD EPYC).", "rev-vdW-DF2 single point on a slab in our DFT code, with a search for lower electronic states, 3 runs (96 to 103 atoms): 51 to 1,028 s each on 16 vCPUs (AMD EPYC, Intel Xeon).", "r²SCAN+rVV10 single point on a slab in our DFT code, with a search for lower electronic states, 2 runs (96 to 103 atoms): 251 to 514 s each on 16 vCPUs (AMD EPYC, Intel Xeon).", "optB88-vdW single point on a slab in our DFT code, with a search for lower electronic states, 2 runs (96 to 103 atoms): 78 to 102 s each on 16 vCPUs (AMD EPYC).", "RPBE single point on a slab in our DFT code, with a search for lower electronic states, 2 runs (96 to 103 atoms): 70 to 153 s each on 16 vCPUs (AMD EPYC, Intel Xeon).", "searches for saddles and their ends with a learned potential, and not DFT (103 atoms): 25 s on one shared H100.", "rev-vdW-DF2 force constants of an adsorbate by finite differences in our DFT code, 2 runs (103 atoms): 588 to 1,316 s each on 16 vCPUs (Intel Xeon)."]}